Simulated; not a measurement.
{"formula": "Cr4GeC2S", "space_group": "P-6m2", "property": "Bader charges", "method": {"name": "r²SCAN, with Bader's analysis of the density", "program": "our DFT code", "known_error": "In our tests on over 100 crystals, our DFT code's and VASP's mean charges of an element differed by 0.01 e in the median, and by about 0.3 e at most, in perchlorates, where our DFT code's match a calculation with all the electrons."}, "notes": ["Sites are numbered by element in the order of the structure's list, and are given only where an element's atoms differ by 0.05 e or more.", "A Bader charge is not an oxidation state: in a salt it's usually smaller, and in an alloy it also counts how the atoms share the space.", "Our own script averages the atoms' charges, and gives any maximum of the density on a bond between two like atoms of a non-metal or metalloid to those atoms.", "Electrons between the atoms, as in an electride, count as an atom's unless the density has a maximum there.", "The remaining notes are on the crystal's structure and ground state.", "r²SCAN can give a metal moments that are too large, or that the real one lacks, and can choose the wrong order."], "caution": "The crystal's structure or ground state is in some doubt; see the notes after the results.", "values": {"mean_charges_e": {"Cr": 1.21, "Ge": -0.63, "C": -1.58, "S": -1.07}, "charges_of_unlike_sites_e": {"Cr1": 1.3, "Cr2": 1.13}, "mean_basin_volumes_Å3": {"Cr": 9.0, "Ge": 19.8, "C": 10.9, "S": 17.0}}, "structure": {"cell": {"a": 3.105, "c": 11.324}, "sites": [["Cr", "2g", 0, 0, 0.3551], ["Cr", "2h", "1/3", "2/3", 0.1767], ["Ge", "1a", 0, 0, 0], ["C", "2i", "2/3", "1/3", 0.2617], ["S", "1d", "1/3", "2/3", 0.5]], "relaxed_in": "r²SCAN", "starting_structure": "a calculated one from the Open Quantum Materials Database"}, "ground_state": {"method": "r²SCAN", "program": "our DFT code", "energy_above_hull_meV_per_atom": 11, "magnetic_order": "antiferromagnetic", "kind_of_order_is_decided_in_this_method": false}, "notes_on_the_results": {"notes": ["The remaining notes are on the crystal's structure and ground state.", "The magnetic order is undecided, since the lowest states are too close to rank with confidence."]}, "run_times": {"this_property": ["Our DFT code, r²SCAN single point with Bader charges (16 atoms, 768 k-points, spin-polarised): 33 s on 16 vCPUs (Intel Xeon)."]}}